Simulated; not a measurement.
{"formula": "Y6RuSn2", "space_group": "P-62m", "property": "orbital make-up of the electronic states", "method": {"name": "r²SCAN, with Löwdin's projections of the states", "program": "our DFT code", "known_error": "In our tests on 61 crystals, our DFT code and VASP agreed within 0.05 eV on a centre and 1 point on a share nine times in ten, but another choice of orbitals often changes a share by 10 to 60% of itself, and typically moves a centre by 0.1 eV, or by 0.3 for an early metal's d and 0.7 for a metal's p."}, "notes": ["Our DFT code projects the states on free atoms' orbitals, made orthogonal by Löwdin's method, and our own script averages over energy, so counts and shares are approximate.", "A shell's centre is the mean energy of the middle 80% of its filled states, over all its element's atoms, and its marks are the means around their 10% and 90% points. Its count includes its share of the bonds, so a formally empty shell has one too.", "Energies are from the Fermi level, and states are counted down to −12 eV, or −17 for Y 4d, Sn 5s and Sn 5p. A shell may have gaps between its marks, so its centre is a mean and needn't be a level. Weight in a distant band can pull a mark far out, and the centre too.", "Densities of states are of both spins, and are converged to about 5%, except beside narrow peaks and in dips. Those at the Fermi level are averaged over about 0.1 eV, so beside a steep edge they take in its tail.", "The rest of the states lies in shells that aren't named, such as most elements' outer s, or in no orbital, as between the atoms. Most metals' empty p shells aren't projected on, so their neighbours' counts and shares take in part of that weight.", "The d shell of Y is wide enough to take in part of the neighbours' states, so its weight in the filled states and at the Fermi level can be too high.", "These states are calculated without spin–orbit coupling, which would split Sn 5p."], "caution": "The crystal's structure or ground state is in some doubt; see the notes after the results.", "structure": {"cell": {"a": 8.161, "c": 4.317}, "sites": [["Y", "3f", 0.4027, 0, 0], ["Y", "3g", 0.76, 0, 0.5], ["Ru", "1a", 0, 0, 0], ["Sn", "2d", "1/3", "2/3", 0.5]], "relaxed_in": "r²SCAN", "starting_structure": "a calculated one from the Alexandria database"}, "values": {"filled_shells": {"Y 4d": {"electrons_per_atom": 2.0, "centre_eV": -1.55, "lower_mark_eV": -4.0, "upper_mark_eV": -0.2}, "Ru 4d": {"electrons_per_atom": 7.5, "centre_eV": -1.92, "lower_mark_eV": -2.5, "upper_mark_eV": -1.4}, "Sn 5s": {"electrons_per_atom": 1.3, "centre_eV": -7.42, "lower_mark_eV": -7.9, "upper_mark_eV": -5.8}, "Sn 5p": {"electrons_per_atom": 3.3, "centre_eV": -2.01, "lower_mark_eV": -3.4, "upper_mark_eV": -0.7}}, "states_at_the_fermi_level_per_eV_per_atom": 0.47, "mean_states_per_eV_per_atom_in_ranges_from_the_fermi_level": {"−1.5 to 0 eV": 0.67, "−0.3 to 0 eV": 0.78, "0 to 0.3 eV": 0.58, "0 to 1.5 eV": 0.92}, "shares_at_the_fermi_level_percent": {"Y 4d": 69, "Ru 4d": 7, "Sn 5p": 5, "the rest": 18}, "states_at_the_fermi_level_per_eV_per_atom_of_its_element": {"Y 4d": 0.48, "Ru 4d": 0.31, "Sn 5s": 0.009, "Sn 5p": 0.11}}, "ground_state": {"method": "r²SCAN", "program": "our DFT code", "energy_above_hull_meV_per_atom": 44, "magnetic_order": "ferrimagnetic", "kind_of_order_is_decided_in_this_method": false}, "notes_on_the_results": {"notes": ["Within 1.5 eV of the Fermi level the density of states, per eV and atom and averaged over about 0.1 eV, is highest (1.44) at +0.80 eV. It stays above half of that from +0.18 to +1.33 eV. Within 1.5 eV of the Fermi level it is lowest (0.22) at −1.15 eV.", "The remaining notes are on the crystal's structure and ground state.", "The magnetic order is undecided, since the lowest states are too close to rank with confidence. DFT often gives a metal weak moments that the real one lacks, so this one's may not be real."]}, "run_times": {"this_property": ["Our DFT code, r²SCAN single point with density of states (9 atoms, 200 k-points, 1,500-point k-mesh for the density of states, spin-polarised): 65 s on 16 vCPUs (AMD EPYC)."]}}